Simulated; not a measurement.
{"formula": "Fe2(PO4)Cl", "space_group": "C2/c", "property": "orbital make-up of the electronic states", "method": {"name": "r²SCAN+U (U = 2.5 eV on Fe), with Löwdin's projections of the states", "program": "our DFT code", "known_error": "In our tests on eleven compounds of Cr to Ni, VASP's U, which acts on other orbitals than our DFT code's, gave the d states 1 to 9 points more of the valence edge, in one made the lowest empty state another band's, and moved the d states' centre up by up to 0.4 eV and the anion's p down by up to 0.6 in the five where those were compared, while another choice of orbitals often changes a share by 10 to 60% of itself."}, "notes": ["Our DFT code projects the states on free atoms' orbitals, made orthogonal by Löwdin's method, and our own script averages over energy, so counts and shares are approximate.", "A shell's centre is the mean energy of the middle 80% of its filled states, over all its element's atoms, and its marks are the means around their 10% and 90% points. Its count includes its share of the bonds, so a formally empty shell has one too.", "What a shell has below the lowest energy that is counted, as in the 2s bands of N, O and F, is left out, so its count can be short.", "Energies are from the valence-band top, and states are counted down to −12 eV. A shell may have gaps between its marks, so its centre is a mean and needn't be a level. Weight in a distant band can pull a mark far out, and the centre too.", "The U lowers the filled states of the shell that it acts on and raises the empty ones, so these figures depend on its size.", "The shares of the highest filled and the lowest empty state are means over any states that are degenerate with them. Those within 0.3 eV can differ, since a flatter band nearby can outweigh that state.", "The rest of the states lies in shells that aren't named, such as most elements' outer s, or in no orbital, as between the atoms. Most metals' empty p shells aren't projected on, so their neighbours' counts and shares take in part of that weight.", "The remaining notes are on the crystal's structure and ground state.", "In our tests on oxides, the gap in r²SCAN with a U missed measured ones by 0.5 eV on average, and was about as often too wide as too narrow.", "r²SCAN+U can choose the wrong magnetic order, or give one to a crystal that really has none."], "caution": "The crystal's structure or ground state is in some doubt; see the notes after the results.", "structure": {"cell": {"a": 13.681, "b": 9.248, "c": 9.347, "beta": 132.18}, "sites": [["Fe", "4a", 0, 0, 0], ["Fe", "4e", 0, 0.2845, 0.25], ["Fe", "8f", 0.1884, 0.2569, 0.1777], ["P", "8f", 0.2299, 0.0119, 0.4798], ["O", "8f", 0.1287, 0.1016, 0.289], ["O", "8f", 0.1487, 0.064, 0.0181], ["O", "8f", 0.1705, 0.3846, 0.351], ["O", "8f", 0.1976, 0.4049, 0.0413], ["Cl", "8f", 0.0695, 0.2723, 0.5742]], "relaxed_in": "r²SCAN+U (U = 2.5 eV on Fe)", "starting_structure": "a measured one from the Crystallography Open Database"}, "values": {"filled_shells": {"Fe 3d": {"electrons_per_atom": 6.2, "centre_eV": -3.36, "lower_mark_eV": -6.0, "upper_mark_eV": -0.4}, "P 3p": {"electrons_per_atom": 1.0, "centre_eV": -6.53, "lower_mark_eV": -7.8, "upper_mark_eV": -3.4}, "O 2p": {"electrons_per_atom": 5.1, "centre_eV": -4.33, "lower_mark_eV": -7.9, "upper_mark_eV": -1.8}, "Cl 3p": {"electrons_per_atom": 5.6, "centre_eV": -3.52, "lower_mark_eV": -5.4, "upper_mark_eV": -1.8}}, "shares_within_0.3_eV_of_the_valence_band_top_percent": {"Fe 3d": 90, "Cl 3p": 4, "O 2p": 4, "the rest": 1}, "shares_within_0.3_eV_of_the_conduction_band_bottom_percent": {"Fe 3d": 93, "O 2p": 2, "Cl 3p": 1, "the rest": 4}, "shares_of_the_highest_filled_state_percent": {"Fe 3d": 89, "Cl 3p": 5, "O 2p": 4, "the rest": 1}, "shares_of_the_lowest_empty_state_percent": {"Fe 3d": 91, "O 2p": 2, "Cl 3p": 1, "P 3p": 1, "the rest": 5}, "other_spins_edge_below_the_valence_band_top_eV": 0.08, "other_spins_edge_above_the_conduction_band_bottom_eV": 0.08, "top_and_bottom_have_opposite_spins": false}, "ground_state": {"method": "r²SCAN+U", "program": "our DFT code", "energy_above_hull_meV_per_atom": 0, "magnetic_order": "ferrimagnetic", "kind_of_order_is_decided_in_this_method": false}, "notes_on_the_results": {"notes": ["The remaining notes are on the crystal's structure and ground state.", "The magnetic order is undecided, since the lowest states are too close to rank with confidence.", "The electrons with a U may settle in several states, and this is the lowest that a search found in this cell."]}, "run_times": {"this_property": ["Our DFT code, r²SCAN+U single point with density of states (32 atoms, 4×4×4 k-mesh, 9×9×9 k-mesh for the density of states, spin-polarised): 12 min on 16 vCPUs (AMD EPYC)."]}}